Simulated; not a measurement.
{"formula": "Zn8TeSe7", "space_group": "F-43m", "property": "vacancy", "of": {"defect": "Se vacancy", "site": ["Se", "24g", 0.5005, 0.25, 0.25], "charge": 0}, "method": {"name": "r²SCAN supercell, relaxed in a fixed cell", "program": "dft", "known_error": "In 25 pure metals the vacancy's energy was 0.3 eV from the measured one on average and up to 1.1 eV off, and five vacancies other than O's in compounds with a gap were 0.2 to 1.1 eV too low; no alloy or metallic compound was checked, and of magnetic compounds only two oxides, whose O vacancies were 0.3 and 0.9 eV too high."}, "notes": ["It is in a supercell of 64 atoms that repeats every 11.4 Å.", "In the compound the chemical potential of Se is at most its element's, and wherever it is lower, the vacancy costs less by as much.", "Only the neutral defect was calculated, though in a crystal with a gap a charged one may cost less.", "An element's sites are numbered in the order in which the structure lists them.", "The values leave out spin–orbit coupling.", "The remaining notes are on the crystal's structure and ground state.", "The gap in r²SCAN is typically 20 to 30% too narrow, by our tests.", "With spin–orbit coupling a gap in r²SCAN is usually too narrow, so it needn't be nearer the real one than the gap without."], "values": {"formation_energy_with_its_atom_put_in_its_element_eV": 3.62, "the_same_with_no_atom_moved_eV": 4.55, "element_as": "trigonal Se (space group P3_121)", "change_of_net_moment_muB": 0.0}, "structure": {"cell": {"a": 11.449}, "sites": [["Zn", "16e", 0.1299, 0.1299, 0.1299], ["Zn", "16e", 0.6247, 0.6247, 0.6247], ["Te", "4a", 0, 0, 0], ["Se", "4b", 0.5, 0.5, 0.5], ["Se", "24g", 0.5005, 0.25, 0.25]], "relaxed_in": "r²SCAN", "starting_structure": "an ordered model of a disordered alloy, made by putting other elements into a structure from the Materials Project or the Crystallography Open Database and relaxing it with the learned potential PET-OMat"}, "ground_state": {"method": "r²SCAN", "program": "dft", "energy_above_hull_meV_per_atom": 13, "magnetic_order": "none"}, "notes_on_the_results": {"notes": ["Of the sites that DFT relaxed, the cheapest is Se2.", "Relaxing moves the nearest atoms: 4 Zn by between 0.62 Å inwards and 0.51 Å outwards. The only distance that shortens by 0.4 Å or more, to under 3.6 Å, is Zn–Zn, from 3.89 to 2.49 Å.", "The crystal's gap in r²SCAN is 1.60 eV, and the vacancy leaves no level deep in it, and no free electrons or holes. Its filled levels lie in the valence band or near it, so any electrons that it frees lie that low, which doesn't rule out a deep donor.", "A learned potential (PET-OMat) gave DFT its first guesses. It also pushed the atoms around this vacancy to look for other minima, and the lowest that it reached in that way led DFT to a higher form. From the undistorted crystal, DFT reached the same energy. Also relaxed: Se2 from a pushed guess, 0.40 eV higher (its largest move is Zn's 0.76 Å and its shortest new contact is Zn–Zn at 2.54 Å); Se1 from a pushed guess, 0.45 eV higher (its largest move is Zn's 0.75 Å and its shortest new contact is Zn–Zn at 2.54 Å); Se1 from another pushed guess, 0.57 eV higher (its largest move is Zn's 0.59 Å and its shortest new contact is Zn–Zn at 3.03 Å); Se1 from another pushed guess, 0.70 eV higher; Se1 from its first guess, 0.75 eV higher."]}, "run_times": {"this_property": ["The learned potential PET-OMat, relaxations of a supercell with a vacancy (63 atoms, 2 defect positions): 45 s on 16 vCPUs (Intel Xeon).", "r²SCAN relaxation in a fixed cell, 9 runs (4 k-points): from 21 s (63 atoms, 5 steps) to 53 s (63 atoms, 10 steps) on 16 vCPUs (AMD EPYC), summing to 5.0 min.", "r²SCAN single point, 13 runs (63 atoms): from 19 s (4 k-points, spin-polarised) to 68 s (3×3×3 k-mesh) on 16 vCPUs (AMD EPYC), summing to 7.6 min.", "r²SCAN single point, 7 runs: from 26 s (16 atoms, 108 k-points) to 89 s (63 atoms, 4 k-points, spin-polarised) on 4 vCPUs (AMD EPYC), summing to 6.9 min.", "Together these used 4.0 vCPU-hours.", "Its runs, timed or not, include those on the perfect crystal, but not any shared ones behind its element's energy."]}}